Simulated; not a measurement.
{"formula": "Mg8RhPd2", "space_group": "Immm", "property": "relaxed structure and formation energy", "method": {"name": "r²SCAN", "program": "dft", "known_error": "On alloys and other crystals with few anions or none in our tests, it missed measured formation enthalpies by 0.05 eV per atom and volumes by 1.5% on average. Its competing phases and elements may have used any of our builds. Put on one zero, their energies agreed within 0.13 meV per atom in nine of ten, but about one magnetic run in fifty ended in another state."}, "notes": ["A learned potential took the relaxation's first steps, and DFT finished it. No distortion of lower symmetry was looked for, except any that an order of spins or orbitals brings, so the crystal may be unstable against one.", "The hull is built from a list of measured and predicted phases of these elements, in the same method. Most of those were relaxed by a learned potential and then loosely by DFT, which in a few left the potential's cell as it was.", "In our tests the cohesive energies of 22 transition metals missed by 0.4 eV per atom on average, and a compound carries its elements' errors in proportion.", "The states at the Fermi level are averaged over about 0.1 eV.", "A label such as Mg1 counts that element's sites, in the structure's order.", "The formation energy is relative to hcp Mg, fcc Rh and fcc Pd (ferromagnetic in r²SCAN, unlike the real metal; the moments lower that metal by about 10 meV per Pd atom).", "Our list of phases has no other structure of this formula, so none was compared."], "values": {"formation_energy_eV_per_atom": -0.399, "energy_above_hull_meV_per_atom": 23, "cohesive_energy_eV_per_atom": 2.88, "band_gap_eV": 0.0, "states_at_fermi_level_per_eV_per_atom": 0.38, "unenhanced_sommerfeld_coefficient_mJ_per_K2_per_mol_of_atoms": 0.89, "density_g_per_cm3": 4.24, "volume_Å3_per_atom": 18.16, "magnetic_order": "none", "dimensions_of_bonding": 3, "is_polar": false, "nearest_neighbours_Å": {"Mg–Pd": 2.75, "Mg–Rh": 2.78}, "neighbours": {"Mg1": "2 Pd at 2.82 Å, 7 Mg (1 at 2.82, 2 at 2.86 and 4 at 2.92 Å) and 2 Rh at 3.17 Å", "Mg2": "2 Rh at 2.78 Å, 8 Mg (2 at 2.86, 2 at 3.01 and 4 at 3.03 Å) and 2 Pd at 2.97 Å", "Mg3": "3 Pd (1 at 2.75 and 2 at 2.78 Å), 1 Rh at 2.82 Å and 8 Mg at 2.92 to 3.25 Å", "Rh": "12 Mg (4 at 2.78, 4 at 2.82 and 4 at 3.17 Å) [cuboctahedron]", "Pd": "10 Mg at 2.75 to 2.97 Å"}, "shortest_distances_of_other_pairs_Å": {"Rh–Pd": 3.71}, "lowest_mixture_of_other_formulas": [{"formula": "Mg5Pd2", "space_group": "P6_3/mmc", "share_of_atoms": 0.636, "formation_energy_eV_per_atom": -0.468, "structure_is_from": "the Materials Project"}, {"formula": "Mg2Rh", "space_group": "I4/mmm", "share_of_atoms": 0.209, "formation_energy_eV_per_atom": -0.429, "structure_is_from": "the Materials Project"}, {"formula": "Mg44Rh7", "space_group": "F-43m", "share_of_atoms": 0.154, "formation_energy_eV_per_atom": -0.228, "structure_is_from": "the Materials Project"}], "energy_above_that_mixture_meV_per_atom": 23}, "structure": {"cell": {"a": 4.391, "b": 7.397, "c": 12.302}, "sites": [["Mg", "4g", 0, 0.3093, 0], ["Mg", "4i", 0, 0, 0.1392], ["Mg", "8l", 0, 0.2196, 0.3449], ["Rh", "2b", 0, 0.5, 0.5], ["Pd", "4j", 0.5, 0, 0.3018]], "relaxed_in": "r²SCAN", "before_relaxation": {"source": "a calculated one from the Alexandria database", "space_group": "Immm", "cell": {"a": 4.412, "b": 7.393, "c": 12.474}, "sites": [["Mg", "4g", 0, 0.3086, 0], ["Mg", "4i", 0, 0, 0.1406], ["Mg", "8l", 0, 0.219, 0.3459], ["Rh", "2b", 0, 0.5, 0.5], ["Pd", "4j", 0.5, 0, 0.3023]]}}, "notes_on_the_results": {"notes": ["No moments survive from a start with parallel spins."]}, "run_times": {"relaxation_and_ground_state": ["The learned potential PET-MAD, first guess at the structure, which DFT may not use (11 atoms): 11 s on 4 vCPUs (Intel Xeon).", "r²SCAN single point, 4 runs (11 atoms): from 11 s (45 k-points, spin-polarised) to 23 s (480 k-points) on 4 vCPUs (AMD EPYC), summing to 63 s.", "r²SCAN relaxation, 2 runs (11 atoms): 11 s (189 k-points, 6 steps) and 14 s (480 k-points, 5 steps) on 16 vCPUs (AMD EPYC).", "r²SCAN single point with band energies (11 atoms, 240 k-points, bands at 193 k-points): 15 s on 16 vCPUs (AMD EPYC).", "Together these used 16 vCPU-minutes."]}}